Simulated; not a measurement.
{"formula": "BaCeAg2Cl8", "space_group": "P-1", "property": "refractive index and optical absorption", "method": {"name": "r²SCAN+rVV10 by independent particles, moved to HSE06's gap, without excitons, local fields, phonons or spin–orbit coupling", "program": "dft", "known_error": "In our tests on 54 crystals with direct gaps over 1.2 eV, it missed the refractive index measured below the gap by 3% on average, while Abbe numbers were about a quarter too high, and absorption near the edge was often only half the measured."}, "notes": ["The onsets share the error of HSE06's gap. In our three tests on gaps that end in an empty f level, HSE06 without spin–orbit coupling lay 0 to 1.1 eV above the measured optical gap.", "Coordinates of k are in the reciprocal axes of the conventional cell.", "The remaining notes are on the crystal's structure and ground state.", "r²SCAN+rVV10 puts Cu's and Ag's filled d levels too high, so such a compound's gap is typically 1 to 2 eV too narrow, and can close."], "caution": "Some of these results are doubtful; see the notes after them.", "structure": {"cell": {"a": 4.847, "b": 6.902, "c": 9.797, "alpha": 83.8, "beta": 88.99, "gamma": 76.77}, "sites": [["Ag", "2i", 0.3976, 0.4475, 0.2073], ["Ba", "1a", 0, 0, 0], ["Ce", "1b", 0, 0, 0.5], ["Cl", "2i", 0.0588, 0.7435, 0.7436], ["Cl", "2i", 0.066, 0.7577, 0.2979], ["Cl", "2i", 0.4377, 0.2316, 0.4738], ["Cl", "2i", 0.4059, 0.2822, 0.9723]], "relaxed_in": "r²SCAN+rVV10", "starting_structure": "a calculated one from the Alexandria database"}, "values": {"refractive_index_at_long_wavelengths": 2.22, "electronic_permittivity": 4.95, "refractive_index_at_589_nm": 2.01, "refractive_index_at_589_nm_by_polarisation": {"at 22° from c": 1.94, "at 22° from b": 1.91, "at 39° from a": 2.18}, "birefringence_at_long_wavelengths": 0.235, "birefringence_at_589_nm": 0.276, "abbe_number": null, "onset_of_direct_absorption_at_1_per_μm_eV": 1.43, "onset_above_band_gap_eV": 0.13, "onset_of_direct_absorption_at_10_per_μm_eV": 1.54, "direct_absorption_at_589_nm_per_μm": 13, "efficiency_of_an_ideal_solar_cell_0.5_μm_thick_by_direct_absorption_percent": 29.5}, "ground_state": {"method": "r²SCAN+rVV10", "program": "dft", "energy_above_hull_meV_per_atom": 70, "magnetic_order": "none"}, "notes_on_the_results": {"notes": ["Every transition is moved up by 0.95 eV, which makes the least direct gap 1.36 eV, as in HSE06. The band gap in HSE06 is 1.30 eV, and without phonons nothing is absorbed between the two.", "The transition across r²SCAN+rVV10's least direct gap, at the zone-boundary point k = (0.5, 0, 0), is forbidden or nearly so: its Kane energy 2|p|²/m is under 0.01 eV. No transition at that point up to 3.0 eV higher has a mean Kane energy of 1 eV.", "The polarisations' onsets lie close together: their spread, from where one reaches 1 per μm to where all do, is 0.07 eV.", "Up to 8 eV, the mean ε₂, smoothed by 0.1 eV, has peaks of 4.5 at 1.7 eV and 1.1 at 5.5 eV.", "Light of 589 nm lies above the direct gap, so the index there is the real part of a complex one, which we haven't tested and which can change fast with the wavelength. The mean index doesn't rise from 656 nm to 486, where it is 2.25 and 1.87, so it has no Abbe number.", "Sunlight (AM1.5G) offers 35.8 mA/cm² above the band gap of 1.30 eV, of which a film 500 nm thick on a mirror, with no reflection at its front, absorbs 32.0 by direct transitions. With only the radiative loss of a perfect absorber with that gap, a film's efficiency would be 29.5%. That is as uncertain as the absorption near the edge.", "The shift exceeds the gap that it corrects, so the strength of the absorption near the edge is uncertain. r²SCAN+rVV10 misplaces the f levels of Ce, so the transitions from or to them are unreliable.", "Spin–orbit coupling, which is left out, narrows the least direct gap by 0.13 eV, and may move the onsets by as much.", "The remaining notes are on the crystal's structure and ground state.", "The crystal's relaxation moved far from the starting structure."]}, "run_times": {"this_property": ["HSE06 single point with band energies (12 atoms, 64 k-points, bands at 1 k-point): 2.4 min on 32 vCPUs (Intel Xeon).", "r²SCAN+rVV10 single point with independent-particle optics (12 atoms, 112 k-points, 56-point k-mesh for the optics, 133 bands, k·p interpolation between the k-points): 57 s on 16 vCPUs (Intel Xeon).", "r²SCAN+rVV10 single point with independent-particle optics (12 atoms, 112 k-points, 1 k-point for the optics, 33 empty bands): 32 s on 16 vCPUs (Intel Xeon).", "Together these used 1.7 vCPU-hours."]}}